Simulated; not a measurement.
{"formula": "BaAg6F12", "space_group": "R-3m", "property": "phonon spectrum", "method": {"name": "harmonic phonons by finite displacements in r²SCAN", "program": "The DFT code for the forces and phonopy 4.13 for the interpolation, with our own scripts for the force constants and sums", "known_error": "Our tests against measurement had no spectrum whose electrons changed their state."}, "notes": ["Wavevectors q are in the reciprocal axes of the conventional cell. After ≡ comes the shortest equivalent one.", "The remaining notes are on the crystal's structure and ground state.", "r²SCAN can choose the wrong magnetic order, or give one to a crystal that really has none."], "caution": "Some of these results are doubtful; see the notes after them.", "structure": {"cell": {"a": 11.187, "c": 7.666}, "sites": [["Ag", "18h", 0.1249, 0.8751, 0.6556], ["Ba", "3a", 0, 0, 0], ["F", "18f", 0.2468, 0, 0], ["F", "18h", 0.0824, 0.9176, 0.3244]], "relaxed_in": "r²SCAN", "starting_structure": "a calculated one from the Alexandria database"}, "values": {"has_imaginary_modes": null, "highest_frequency_cm-1": null, "mean_frequency_cm-1": null, "zero_point_energy_meV_per_atom": null, "vibrational_entropy_J_per_K_mol_atoms": null, "isochoric_heat_capacity_J_per_K_mol_atoms": null}, "ground_state": {"method": "r²SCAN", "program": "dft", "energy_above_hull_meV_per_atom": 16, "magnetic_order": "antiferromagnetic"}, "notes_on_the_results": {"notes": ["Those differ slightly, which adds to the error of any difference between the runs, and can by itself fail a check.", "The spectrum isn't settled, since shifts of the atoms by about 0.003 Å changed the energy or the moments by more than harmonic forces allow.", "So the following numbers, which the forces give all the same, don't count as values. They may be far off, and show neither that the crystal is stable nor that it would distort. They were found by frozen waves at 6 distinct wavevectors, interpolated by phonopy from a superlattice that is at least 13 Å across. Its magnetic state has less symmetry than its space group, as has any distortion that comes with it, which can split modes, and where it makes two kinds of one named point, the softer is listed. The lowest mode is 447i cm⁻¹ at q = (0, 0, 3/2) ≡ (0, 1, 1/2).", "At Γ the optical modes are at 426i, 387i, 49, 58, 59, 75, 76, 78, 93, 93, 97, 97, 102, 105, 107, 116, 117, 128, 129, 130, 130, 135, 143, 144, 160, 162, 163, 173, 176, 179, 185, 188, 199, 200, 211, 213, 214, 222, 222, 234, 238, 246, 285, 293, 300, 314, 315, 387, 423, 424, 431, 432, 432 and 433 cm⁻¹. The whole spectrum's top is 497 cm⁻¹.", "On the zone's boundary, where a wave doubles the cell, the lowest mode at each point is 447i cm⁻¹ at q = (0, 0, 3/2) ≡ (0, 1, 1/2), 327i cm⁻¹ at q = (1/2, 0, 1/2) and 230i cm⁻¹ at q = (0, 1/2, 1) ≡ (1/2, 1/2, 0).", "With every imaginary mode, which is 5.2% of all, taken as a real one of the same size, the sums over the zone give a mean frequency of 192 cm⁻¹, a zero-point energy of 35.6 meV per atom, and at 298 K an entropy of 33.2 and a heat capacity of 22.8 J/(K·mol of atoms).", "The remaining notes are on the crystal's structure and ground state.", "In r²SCAN, a gap as narrow as this crystal's is often half the real one, or less."]}, "run_times": {"this_property": ["r²SCAN single point, 141 runs (spin-polarised): from 61 s (19 atoms, 192 k-points) to 32 min (38 atoms, 96 k-points) on 16 vCPUs, summing to 21 h.", "r²SCAN single point, with its SCF unconverged, 10 runs (38 atoms, 96 k-points, spin-polarised): 26 to 74 min each on 16 vCPUs (AMD EPYC), summing to 8.2 h.", "r²SCAN single point, 5 runs (38 atoms, 96 k-points, spin-polarised): 43 to 73 min each on 32 vCPUs (Intel Xeon), summing to 4.8 h.", "phonopy, phonon spectrum and thermal properties from given force constants (19 atoms): 3 s on 4 vCPUs (AMD EPYC).", "Together these used 626 vCPU-hours."]}}